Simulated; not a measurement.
{"formula": "In2S3", "space_group": "Cmc2_1", "property": "relaxed structure and formation energy", "method": {"name": "r²SCAN+rVV10", "program": "dft", "known_error": "On layered crystals in our tests, it missed measured formation enthalpies by 0.08 eV per atom and volumes by 1.9% on average. Its competing phases and elements may have used one too. Put on one zero, their energies agreed within 0.13 meV per atom in nine of ten, but about one magnetic run in fifty ended in another state."}, "notes": ["A learned potential took the relaxation's first steps, and DFT finished it. No distortion of lower symmetry was looked for, except any that an order of spins or orbitals brings, so the crystal may be unstable against one.", "The hull is built from a list of measured and predicted phases of these elements, in the same method. Most of those were relaxed by a learned potential and then loosely by DFT, which in a few left the potential's cell as it was.", "A label such as In1 counts that element's sites, in the structure's order.", "The formation energy is relative to fcc In and orthorhombic S₈.", "The gap in r²SCAN+rVV10 is typically 20 to 30% too narrow, by our tests."], "structure": {"cell": {"a": 3.947, "b": 18.92, "c": 6.377}, "sites": [["In", "4a", 0, 0.1125, 0], ["In", "4a", 0, 0.3326, 0.0503], ["S", "4a", 0, 0.1019, 0.3769], ["S", "4a", 0, 0.2262, 0.7887], ["S", "4a", 0, 0.4382, 0.3229]], "relaxed_in": "r²SCAN+rVV10", "before_relaxation": {"source": "a calculated one from the Alexandria database", "space_group": "Cmc2_1", "cell": {"a": 3.986, "b": 19.974, "c": 6.454}, "sites": [["In", "4a", 0, 0.119, 0], ["In", "4a", 0, 0.3298, 0.0496], ["S", "4a", 0, 0.1073, 0.3761], ["S", "4a", 0, 0.2268, 0.7885], ["S", "4a", 0, 0.4304, 0.3249]]}}, "values": {"formation_energy_eV_per_atom": -0.753, "energy_above_hull_meV_per_atom": 20, "cohesive_energy_eV_per_atom": 3.66, "band_gap_eV": 1.72, "gap_is_direct": false, "least_direct_gap_eV": 1.81, "density_g_per_cm3": 4.54, "volume_Å3_per_atom": 23.81, "magnetic_order": "none", "dimensions_of_bonding": 2, "is_polar": true, "nearest_neighbours_Å": {"In–S": 2.41}, "neighbours": {"In1": "4 S (1 at 2.41, 2 at 2.47 and 1 at 2.54 Å) [InS₄ tetrahedron, angles 95 to 127°]", "In2": "6 S at 2.58 to 2.73 Å [InS₆ octahedron, angles 83 to 100°]", "S1": "3 In (1 at 2.41 and 2 at 2.58 Å)", "S2": "4 In (1 at 2.54, 1 at 2.62 and 2 at 2.73 Å)", "S3": "3 In (2 at 2.47 and 1 at 2.65 Å)"}, "shortest_distances_of_other_pairs_Å": {"In–In": 3.63}, "lowest_mixture_of_other_formulas": [{"formula": "In11S16", "space_group": "P-4m2", "share_of_atoms": 0.982, "formation_energy_eV_per_atom": -0.751, "structure_is_from": "the Materials Project"}, {"formula": "S", "share_of_atoms": 0.018}], "energy_above_that_mixture_meV_per_atom": -15}, "measured": ["Measured on In2S3 (I41/amd): band gap 2.1 eV.", "Measured on In2S3 (β, I41/amd): band gap 2.0 eV.", "Measured on In2S3 (I41/amd): cohesive energy 3.45 eV per atom (heats of formation).", "Measured on In2S3 (β, I41/amd): density 4.61 g/cm³.", "Measured on In2S3 (β, I41/amd): density 4.63 g/cm³ (300 K).", "Measured on In2S3 (I41/amd): formation enthalpy -82.8 kcal/mol (Knudsen mass spectrometry).", "Measured on In2S3 (I41/amd): formation enthalpy -356 kJ/mol.", "Measured on In2S3 (I41/amd): formation enthalpy -85 kcal/mol, or -0.737 eV/atom (298 K).", "Measured on In2S3 (β, I41/amd): smallest direct gap 2.03 eV (300 K, optical).", "Measured on In2S3 (β, I41/amd): smallest direct gap 2.0 eV (300 K, optical).", "Measured on In2S3 (R-3c): volume 21.83 Å³/atom (diffraction)."], "notes_on_the_results": {"notes": ["Through its 4 S, In1 shares edges with 2 In, and corners with 5 In (In–S–In 106 to 113°). Through its 6 S, In2 shares edges with 4 In, and corners with 7 In (In–S–In 108 to 132°).", "The strongest bonds, judged by their lengths, form layers, and the shortest contact between those is S–S at 3.69 Å.", "The crystal lies 20 meV per atom above another structure of this formula, a measured one (COD 4000813) in space group I4_1/amd. That structure has a formation energy of −0.772 eV per atom and 23.7 Å³ per atom, and is listed with 40 atoms in its primitive cell. On its own mesh of k-points, that structure's gap is 1.5 eV in r²SCAN+rVV10.", "No moments survive from a start with parallel spins.", "The band gap is indirect, from a point near k = (0.19, 0.58, 0.03) to Γ. The least direct gap lies at Γ. Here k is in the reciprocal axes of the conventional cell."]}, "run_times": {"relaxation_and_ground_state": ["The learned potential PET-MAD, first guess at the structure, which DFT may not use (10 atoms): 10 s on 4 vCPUs (Intel Xeon).", "r²SCAN+rVV10 single point (10 atoms, 36 k-points, spin-polarised): 14 s on 4 vCPUs (AMD EPYC).", "r²SCAN+rVV10 relaxation (10 atoms, 36 k-points, 7 steps): 17 s on 4 vCPUs (AMD EPYC).", "r²SCAN+rVV10 relaxation (10 atoms, 200 k-points, 2 steps): 7 s on 16 vCPUs (AMD EPYC).", "r²SCAN+rVV10 single point with band energies (10 atoms, 36 k-points, bands at 63 k-points): 7 s on 16 vCPUs (AMD EPYC).", "r²SCAN+rVV10 single point with band energies (10 atoms, 36 k-points, bands at 25 k-points): 11 s on 4 vCPUs (AMD EPYC).", "Together these used 7.2 vCPU-minutes."]}}